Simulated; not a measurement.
{"formula": "AgSO3F", "space_group": "P2_1", "property": "point defect", "of": {"defect": "F on O's site", "site": ["O", "2a", 0.0593, 0.2676, 0.7523]}, "method": {"name": "r²SCAN supercell at one k-point, searched from several starting structures in PBEsol, corrected for its size, and set against HSE06's band edges", "program": "VASP 6.6.1, with our DFT code for the band edges and the permittivity, and pydefect 0.10.1 for the correction", "known_error": "This sort of defect wasn't checked systematically, but donors' levels deeper than 0.1 eV were 0.4 eV from measured ones on average, and anion vacancies' 0.6 eV, and localised holes were up to 0.8 eV too deep; formation energies were 0.5 eV off for Schottky and Frenkel pairs, nearly all in halides, and a like calculation of neutral oxygen vacancies was 0.8 eV off."}, "notes": ["The remaining notes are on the crystal's structure and ground state.", "r²SCAN puts Cu's and Ag's filled d levels too high, so such a compound's gap is typically 0.8 to 1.5 eV too narrow, and can close."], "caution": "Some of these results are doubtful; see the notes after them.", "structure": {"cell": {"a": 5.402, "b": 8.205, "c": 7.57, "beta": 94.94}, "sites": [["Ag", "2a", 0.2074, 0, 0.1942], ["Ag", "2a", 0.2076, 0.5253, 0.2227], ["S", "2a", 0.2742, 0.2844, 0.6511], ["S", "2a", 0.3231, 0.7619, 0.8228], ["O", "2a", 0.0593, 0.2676, 0.7523], ["O", "2a", 0.2156, 0.6151, 0.8896], ["O", "2a", 0.2201, 0.9144, 0.8791], ["O", "2a", 0.2632, 0.4164, 0.5261], ["O", "2a", 0.4067, 0.2599, 0.1705], ["O", "2a", 0.488, 0.7646, 0.2457], ["F", "2a", 0.2396, 0.7582, 0.6177], ["F", "2a", 0.2587, 0.1233, 0.5315]], "relaxed_in": "r²SCAN", "starting_structure": "a calculated one from the Materials Project"}, "values": {"host_band_gap_eV": 4.39, "stable_charges": [1, 0, -1], "transition_levels": [{"charges": "+1/0", "above_valence_band_eV": null, "below_conduction_band_eV": null}, {"charges": "0/-1", "above_valence_band_eV": 1.9, "below_conduction_band_eV": 2.5, "kind": "hole localised at the defect"}], "formation_energy_with_fermi_level_at_valence_band_top_eV": {"+1": -0.53, "0": 1.07, "-1": 2.97}, "formation_energy_with_fermi_level_in_mid_gap_eV": 0.77, "growth_for_these_energies": {"favours_the_defect": "most", "chemical_potentials_from_elements_at_0_K_eV": {"F": -2.27, "O": -1.7}, "in_equilibrium_with": ["solid SO₂F₂ from the Materials Project", "solid Ag₂F from the Materials Project", "solid SOF₂ from the Materials Project"]}, "opposite_growth": {"chemical_potentials_from_elements_at_0_K_eV": {"F": -2.36, "O": -1.1}, "in_equilibrium_with": ["O₂ gas at 1000 K and 1 bar", "solid Ag₂S₂O₇ from the Materials Project"], "adds_to_formation_energy_eV": 0.7}, "unpaired_electrons": {"+1": 0, "0": 1, "-1": 0}, "capture_of_a_carrier": {"charge_before": 0, "captures": "electron", "zero_phonon_line_eV": 2.5, "relaxation_energy_eV": 1.24, "mean_phonon_energy_meV": 58, "huang_rhys_factor": null, "classical_barrier_to_nonradiative_capture_eV": 0.32, "emission_peak_if_radiative_eV": 1.25, "emission_width_at_300_K_eV": 0.7}}, "ground_state": {"method": "r²SCAN", "program": "our DFT code", "energy_above_hull_meV_per_atom": 0, "magnetic_order": "none"}, "notes_on_the_results": {"notes": ["Charges from +1 to −1 were calculated, in a supercell of 72 atoms whose images lie 9.7 Å apart. There, at one mean-value k-point, away from Γ, VASP relaxed 13 defect structures with PBEsol, and then, with r²SCAN, the best at each charge that the defect held. A relaxation stops, often at its first step in the second functional, once it is predicted to gain under 4 meV more in the first or 8 meV in the second, and that gain is counted. One that runs out of steps may have up to 50 meV left. The size correction (after Kumagai and Oba) uses a static permittivity of 5.6 to 6.3 by axis. Of three sites it is on the one that is lowest at a charge of +1, by 0.02 and 0.20 eV in PBEsol. Its other charges were started only there, and on another site its levels may differ. Of the six sites that O has, only three were calculated.", "Aligned by the mean electrostatic potential, HSE06's valence-band top lies 0.96 eV below r²SCAN's, and its conduction-band bottom 0.57 eV above r²SCAN's, whose gap is 2.86 eV with the supercell's settings. Unless it is said below, a deep level stays put while those edges move, so its depth changes by that edge's shift.", "The level (+1/0) isn't settled, since if the localised hole comes out too deep, it comes out too near the valence band. The crossing (+1/−1) doesn't depend on that, and lies 1.75 eV above the valence-band top. At the level (0/−1) the hole is localised on a single Ag (one with 1 F and 2 O neighbours). Its energy is taken from the orbital that it empties, in the distorted cell with that orbital filled, since r²SCAN would spread it out, and moves with the valence-band top from r²SCAN to HSE06.", "At a charge of +1, it has 1 S at 1.55 Å, where O had 1 S at 1.45 Å. At a charge of −1, it has 3 Ag at 2.14 to 2.38 Å, where O had 1 S at 1.45 Å and 1 Ag at 2.44 Å (of which 1 S is now 2.73 Å away), and lies 1.4 Å off the site, and 2 O atoms have moved 1.2 Å off their sites. At a charge of 0 the defect has the localised hole. 74% of its orbital is on one Ag, with 12% on one F nearby. The Ag's bond to F, of 2.14 Å, shortens by 0.14 Å, and its 2 bonds to O, of 2.28 to 2.51 Å, shorten by between 0.12 and 0.25 Å. The Ag moves 0.27 Å relative to those neighbours.", "At a charge of 0 the defect can capture an electron from the conduction-band bottom, which frees 2.50 eV. The atoms then move, by 7.7 amu^½ Å in mass-weighted distance, and give 1.24 eV to phonons, so the emission peaks at 1.25 eV. Of that relaxation, 0.35 eV is the correction for the cell's size, mostly for the ions' polarisation beyond it. The motion and its forces are only those within the cell. By the forces that set off that motion, the phonons' mean energy is 58 meV, and so the Huang–Rhys factor is 22. That makes the band 0.63 eV wide at half its height in the cold, and 0.70 eV at 300 K. The two states' parabolas cross 0.32 eV up, which is the classical barrier to capture without light. Any error in HSE06's gap passes into these energies. Stiff modes rule the phonons' mean energy, and far softer ones the atoms' motion, so that Huang–Rhys factor can't be trusted. The electron is taken from its band's edge, though by this method it first traps itself in this crystal, by 0.28 eV, which would lower the zero-phonon line by as much. In our tests in GaN, this method's emission peaks were 0.15 to 0.9 eV too low.", "By this method a hole also traps itself in the perfect crystal, by 1.04 eV, so no more than the rest of its depth binds it to the defect.", "These numbers aren't settled, and are only for information. Counted from the valence-band top, the runs put the level (+1/0) at 1.60 eV.", "F₂ and O₂ are taken as no richer than at 1000 K and 1 bar, and all else is at 0 K. With the Fermi level less than 0.53 eV above the valence-band top, or less than 1.42 eV below the conduction-band bottom, its energy is below zero, so it would form until it had pushed the Fermi level back.", "The charge 0 is stable by only 0.15 eV, which is within this method's error, so it may not be stable at all. Only the nearest neighbours are listed, so longer bonds may be left out. HSE06 often makes so wide a gap too narrow, by a few tenths of an eV or, in the widest, by over 2 eV, so levels may lie further from one edge or both than is given, and one just inside the true gap may be missed. The edges' error also passes into the formation energies of charged states, and of those with a shallow or localised carrier."]}, "run_times": {"this_property": ["Our DFT code, r²SCAN single point (24 atoms, 36 k-points): 24 s on 4 vCPUs (Intel Xeon 6975P-C).", "Our DFT code, HSE06 single point with band energies (24 atoms, 36 k-points, bands at 1 k-point): 2.5 min on 16 vCPUs (AMD EPYC).", "Our DFT code, r²SCAN single point with band energies (24 atoms, 60 k-points, bands at 4 k-points): 18 s on 4 vCPUs (AMD EPYC 9R45).", "Our DFT code, r²SCAN DFPT Γ-point phonons, permittivity and Born charges with their ground state (24 atoms, 36 k-points, further k-points of its own for the field's response): 7 s on one H100 GPU.", "pydefect, finite-size charge corrections, 19 runs: 2 to 4 s each on 4 vCPUs, summing to 52 s.", "Its runs, timed or not, include those on the perfect crystal, and any on an element, but not those behind its hull of competing phases."]}}